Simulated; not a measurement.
{"formula": "Y2PtCu4Ga3", "space_group": "P-4m2", "property": "relaxed structure and formation energy", "method": {"name": "r²SCAN", "program": "dft", "known_error": "On alloys and other crystals with few anions or none in our tests, it missed measured formation enthalpies by 0.05 eV per atom and volumes by 1.5% on average. Its competing phases and elements may have used any of our builds. Put on one zero, their energies agreed within 0.13 meV per atom in nine of ten, but about one magnetic run in fifty ended in another state."}, "notes": ["A learned potential took the relaxation's first steps, and DFT finished it. No distortion of lower symmetry was looked for, except any that an order of spins or orbitals brings, so the crystal may be unstable against one.", "The values with spin–orbit coupling rest on a further run, with no atom moved. All the others leave it out.", "The hull is built from a list of measured and predicted phases of these elements, in the same method. Most of those were relaxed by a learned potential and then loosely by DFT, which in a few left the potential's cell as it was.", "In our tests the cohesive energies of 22 transition metals missed by 0.4 eV per atom on average, and a compound carries its elements' errors in proportion.", "The states at the Fermi level are averaged over about 0.1 eV.", "A label such as Cu1 counts that element's sites, in the structure's order.", "The formation energy is relative to hcp Y (ferromagnetic in r²SCAN, unlike the real metal; the moments lower that metal by about 40 meV per Y atom), fcc Pt, fcc Cu and α-Ga.", "Our list of phases has no other structure of this formula, so none was compared."], "values": {"formation_energy_eV_per_atom": -0.5, "energy_above_hull_meV_per_atom": 111, "cohesive_energy_eV_per_atom": 4.3, "band_gap_eV": 0.0, "states_at_fermi_level_per_eV_per_atom": 0.5, "unenhanced_sommerfeld_coefficient_mJ_per_K2_per_mol_of_atoms": 1.17, "density_g_per_cm3": 8.25, "volume_Å3_per_atom": 16.83, "magnetic_order": "none", "formation_energy_with_spin_orbit_eV_per_atom": -0.495, "band_gap_with_spin_orbit_eV": 0.0, "states_at_fermi_level_with_spin_orbit_per_eV_per_atom": 0.5, "dimensions_of_bonding": 3, "is_polar": false, "nearest_neighbours_Å": {"Cu–Ga": 2.36, "Pt–Cu": 2.51, "Y–Cu": 3.04}, "neighbours": {"Y": "8 Cu (4 at 3.04 and 4 at 3.29 Å), 6 Ga (4 at 3.11 and 2 at 3.29 Å) and 2 Pt at 3.29 Å", "Pt": "4 Cu at 2.51 Å, 4 Ga at 2.84 Å and 4 Y at 3.29 Å [distorted cuboctahedron]", "Cu1 and Cu2": "4 Ga at 2.41 Å, 4 Cu at 2.84 Å and 4 Y at 3.29 Å [distorted cuboctahedron]", "Cu3": "3 Ga (1 at 2.36 and 2 at 2.51 Å), 2 Pt at 2.51 Å and 4 Y at 3.04 Å", "Ga1": "4 Cu at 2.51 Å, 4 Pt at 2.84 Å and 4 Y at 3.29 Å [distorted cuboctahedron]", "Ga2": "5 Cu (1 at 2.36 and 4 at 2.41 Å) and 4 Y at 3.11 Å"}, "shortest_distances_of_other_pairs_Å": {"Ga–Ga": 3.9}, "lowest_mixture_of_other_formulas": [{"formula": "YCu3Ga2", "space_group": "Cmmm", "share_of_atoms": 0.6, "formation_energy_eV_per_atom": -0.417, "structure_is_by_analogy": true}, {"formula": "YPtGa", "space_group": "Pnma", "share_of_atoms": 0.3, "formation_energy_eV_per_atom": -1.203, "structure_is_from": "the Materials Project"}, {"formula": "Cu", "share_of_atoms": 0.1}], "energy_above_that_mixture_meV_per_atom": 111}, "structure": {"cell": {"a": 4.019, "c": 10.419}, "sites": [["Y", "2g", 0, 0.5, 0.25], ["Pt", "1a", 0, 0, 0], ["Cu", "1c", 0.5, 0.5, 0.5], ["Cu", "1d", 0, 0, 0.5], ["Cu", "2g", 0, 0.5, 0.8548], ["Ga", "1b", 0.5, 0.5, 0], ["Ga", "2g", 0, 0.5, 0.628]], "relaxed_in": "r²SCAN", "before_relaxation": {"source": "a calculated one from the Alexandria database", "space_group": "P-4m2", "cell": {"a": 3.97, "c": 10.944}, "sites": [["Y", "2g", 0, 0.5, 0.2458], ["Pt", "1a", 0, 0, 0], ["Cu", "1c", 0.5, 0.5, 0.5], ["Cu", "1d", 0, 0, 0.5], ["Cu", "2g", 0, 0.5, 0.8515], ["Ga", "1b", 0.5, 0.5, 0], ["Ga", "2g", 0, 0.5, 0.6328]]}}, "notes_on_the_results": {"notes": ["No lower state came from starting with parallel or opposed spins."]}, "run_times": {"relaxation_and_ground_state": ["The learned potential PET-MAD, first guess at the structure, which DFT may not use (10 atoms): 18 s on 4 vCPUs (AMD EPYC).", "r²SCAN single point, 10 runs: from 7 s (10 atoms, 196 k-points, light settings) to 37 s (20 atoms, 98 k-points, spin-polarised, light settings) on 4 vCPUs (AMD EPYC), summing to 2.9 min.", "r²SCAN single point, 2 runs (20 atoms, 108 k-points, spin-polarised, light settings): 16 to 18 s each on 16 vCPUs (AMD EPYC).", "r²SCAN relaxation (10 atoms, 256 k-points, 5 steps): 6 s on 16 vCPUs (AMD EPYC).", "r²SCAN single point with band energies (10 atoms, 256 k-points, bands at 148 k-points): 10 s on 16 vCPUs (AMD EPYC).", "r²SCAN single point with density of states (10 atoms, 147 k-points, 1,176-point k-mesh for the density of states): 21 s on 4 vCPUs (AMD EPYC).", "r²SCAN+SOC single point with density of states (10 atoms, 147 k-points, 1,176-point k-mesh for the density of states): 34 s on 16 vCPUs (Intel Xeon).", "Together these used 36 vCPU-minutes."]}}